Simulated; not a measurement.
{"formula": "LaCuOSe", "space_group": "P4/nmm", "property": "point defect", "of": {"defect": "Tb on La's site"}, "method": {"name": "r²SCAN supercell at one k-point, searched from several starting structures in PBEsol, corrected for its size, and set against HSE06's band edges, with the 4f electrons of Tb held in the core, as many as Tb³⁺ has", "program": "VASP 6.6.1, with our DFT code for the band edges and the permittivity, and pydefect 0.10.1 for the correction", "known_error": "This sort of defect wasn't checked systematically, but donors' levels deeper than 0.1 eV were 0.4 eV from measured ones on average, and anion vacancies' 0.6 eV; any level at which the 4f shell of Tb gains or loses an electron is missing, and so is any charge that needs one; formation energies were 0.5 eV off for Schottky and Frenkel pairs, nearly all in halides, and a like calculation of neutral oxygen vacancies was 0.8 eV off."}, "notes": ["Charges from +2 to −2 were calculated, in a supercell of 64 atoms whose images lie 11.5 Å apart. There, at one mean-value k-point, away from Γ, VASP relaxed 13 defect structures with PBEsol, and then, with r²SCAN, the best at each charge that the defect held. A relaxation stops, often at its first step in the second functional, once it is predicted to gain under 4 meV more in the first or 8 meV in the second, and that gain is counted. One that runs out of steps may have up to 50 meV left. The size correction (after Kumagai and Oba) uses a static permittivity of 17 to 21 by axis.", "The competing phases have Tb only as trivalent, so a real phase with another valence could raise the defect's least cost.", "O₂ is taken as no richer than at 1000 K and 1 bar, and all else is at 0 K.", "An electron that might trap itself beside it wasn't sought. Only the nearest neighbours are listed, so longer bonds may be left out. HSE06 often makes so wide a gap too narrow, by a few tenths of an eV or, in the widest, by over 2 eV, so levels may lie further from one edge or both than is given, and one just inside the true gap may be missed. The edges' error also passes into the formation energies of charged states, and of those with a shallow or localised carrier.", "The remaining notes are on the crystal's structure and ground state.", "r²SCAN puts Cu's and Ag's filled d levels too high, so such a compound's gap is typically 0.6 to 1.1 eV too narrow, and can close."], "caution": "Some of these results are doubtful; see the notes after them.", "values": {"host_band_gap_eV": 2.71, "stable_charges": [0], "transition_levels": [], "formation_energy_with_fermi_level_at_valence_band_top_eV": {"0": 0.16}, "formation_energy_with_fermi_level_in_mid_gap_eV": 0.16, "growth_for_these_energies": {"favours_the_defect": "most", "chemical_potentials_from_elements_at_0_K_eV": {"Tb": -5.11, "La": -5.15}, "in_equilibrium_with": ["elemental Cu", "solid Cu₃Se₂ from the Materials Project", "solid Tb₂O₂Se from the Materials Project"]}}, "structure": {"origin_choice": 2, "cell": {"a": 4.057, "c": 8.815}, "sites": [["La", "2c", 0.25, 0.25, 0.3596], ["Cu", "2a", 0.75, 0.25, 0], ["O", "2b", 0.75, 0.25, 0.5], ["Se", "2c", 0.25, 0.25, 0.8331]], "relaxed_in": "r²SCAN", "starting_structure": "a measured one from the Crystallography Open Database"}, "ground_state": {"method": "r²SCAN", "program": "our DFT code", "energy_above_hull_meV_per_atom": 0, "magnetic_order": "none"}, "notes_on_the_results": {"notes": ["Aligned by the mean electrostatic potential, HSE06's valence-band top lies 0.59 eV below r²SCAN's, and its conduction-band bottom 0.26 eV above r²SCAN's, whose gap is 1.86 eV with the supercell's settings. Unless it is said below, a deep level stays put while those edges move, so its depth changes by that edge's shift.", "The defect is neutral at every Fermi level, with no level in the gap.", "At a charge of 0, it has 4 O at 2.24 Å and 4 Se at 3.39 Å, where La had 4 O at 2.38 Å and 4 Se at 3.33 Å.", "The 4f electrons of Tb are held in the core, so any band edge, level or trapping that they would bring is left out. Much of the conduction-band bottom lies on La, whose 4f levels r²SCAN misplaces, so the defect's levels are less sure than usual.", "With the Fermi level at the valence-band top, the formation energy is 3.90 eV at a charge of +2. By these runs that charge is never stable, and in a larger cell the defect may not keep it."]}, "run_times": {"this_property": ["Our DFT code, r²SCAN single point (8 atoms, 64 k-points): 8 s on 4 vCPUs (AMD EPYC).", "Our DFT code, HSE06 single point with band energies (8 atoms, 64 k-points, bands at 2 k-points): 39 s on 16 vCPUs (AMD EPYC).", "Our DFT code, r²SCAN single point with band energies (8 atoms, 128 k-points, bands at 4 k-points): 8 s on 4 vCPUs (AMD EPYC).", "Our DFT code, r²SCAN DFPT Γ-point phonons, permittivity and Born charges with their ground state (8 atoms, 100 k-points, further k-points of its own for the field's response): 32 s on 16 vCPUs (AMD EPYC).", "pydefect, finite-size charge corrections, 12 runs: 2 to 4 s each on 4 vCPUs (AMD EPYC), summing to 27 s.", "Its runs, timed or not, include those on the perfect crystal, and any on an element, but not those behind its hull of competing phases."]}}